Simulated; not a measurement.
{"formula": "ZrMn6GaSn5", "space_group": "P-6m2", "property": "surface energy and work function", "of": {"face": "(1 0 -1 1)", "terminations": ["GaSn, with 3 Mn at 0.31 Å beneath it as cut", "2 Sn, with 2 Mn at 0.22 Å beneath it as cut"]}, "method": {"name": "r²SCAN on a slab", "program": "dft", "known_error": "In our r²SCAN tests on four faces of Fe and Ni, work functions were 0.25 to 1.0 eV too low, and Fe's mean surface energy matched measurement; other magnets' are untested."}, "notes": ["Those differ slightly, which adds to the error of any difference between the runs, and can by itself fail a check.", "The slab was started in the crystal's magnetic order, and no other was tried at the face.", "The surface stress is rough: in our test on one face of a metal, it went from 0.8 to 1.9 N/m with the mesh and the thickness.", "The moments are sizes, for each element's outermost atoms, however deep those lie. Each is within a sphere whose radius is about 0.4 of its atom's shortest bond, so a change in that bond at the face changes the value by that alone.", "The slab's two sides differ, so its energy and stress are their means, and any pair of numbers is in the order of the terminations.", "The slab is bare and stoichiometric. A learned potential (PET-OMat) chose its cut and starting positions, from which r²SCAN relaxed it, with its middle held. A reconstruction may have been missed, and no other thickness was tried.", "The values leave out spin–orbit coupling.", "The remaining notes are on the crystal's structure and ground state.", "r²SCAN puts grey tin, the reference for Sn, about 0.1 eV per atom too far below white tin, the metal (against the real difference in Mehl et al., arXiv:2010.07168). So a metal's formation energy can be about 0.1 eV too high for each Sn atom, as our fit to measured intermetallics also finds, with a wide scatter. That changes its energy above the hull only where elemental Sn is a competing phase.", "r²SCAN can give a metal moments that are too large, or that the real one lacks, and can choose the wrong order.", "r²SCAN's large moments on Mn made several metals' volumes over 5% too large in our tests."], "caution": "The crystal's structure or ground state is in some doubt; see the notes after the results.", "values": {"mean_surface_energy_J_per_m2": 1.04, "work_function_eV": [4.3, 4.31], "mean_tensile_surface_stress_averaged_over_directions_N_per_m": 1.0, "outer_atoms_move_out_from_slab_middle_A": [{"Ga": -0.21, "Sn": 0.03}, {"Sn": {"least": 0.0, "greatest": 0.14}}], "moment_within_spheres_of_topmost_atoms_μB": [{"Mn": 3.9}, {"Mn": 3.95}], "their_moment_within_spheres_in_the_crystal_μB": [{"Mn": 3.52}, {"Mn": 3.52}]}, "structure": {"cell": {"a": 5.506, "c": 8.987}, "sites": [["Zr", "1a", 0, 0, 0], ["Mn", "6n", 0.4966, 0.5034, 0.2395], ["Ga", "1c", "1/3", "2/3", 0], ["Sn", "1d", "1/3", "2/3", 0.5], ["Sn", "1e", "2/3", "1/3", 0], ["Sn", "1f", "2/3", "1/3", 0.5], ["Sn", "2g", 0, 0, 0.3302]], "relaxed_in": "r²SCAN", "starting_structure": "a calculated one from the Materials Project", "slab": {"atoms": 52, "thickness_A": 16.8, "surface_cell": {"a": 5.53, "b": 10.53, "gamma": 105.2}}}, "ground_state": {"method": "r²SCAN", "program": "dft", "energy_above_hull_meV_per_atom": 18, "magnetic_order": "antiferromagnetic"}, "notes_on_the_results": {"notes": ["The cut breaks 14.2 Mn–Sn (2.71 to 2.89 Å), 14.2 Sn–Sn (3.05 to 3.56 Å), 7.1 Mn–Mn (2.69 to 2.80 Å), 7.1 Zr–Mn (3.44 to 3.51 Å), 3.6 Ga–Sn (3.25 Å), 3.6 Mn–Ga (2.65 Å), 1.8 Zr–Ga (3.25 Å) and 1.8 Zr–Sn (3.21 Å) bonds per nm², for the two new faces together.", "The remaining notes are on the crystal's structure and ground state.", "In its magnetic order, a distortion strains the crystal by up to 0.4% and shifts atoms by up to 0.08 Å, which is averaged out in the structure that is given."]}, "run_times": {"this_property": ["The learned potential PET-OMat, first guess at the structure, which DFT may not use (26 atoms): 16 s on 4 vCPUs (AMD EPYC).", "The learned potential PET-OMat, screening and relaxations of candidate slabs, 3 runs (at most 96 atoms): from 30 s (1 face) to 70 s (6 faces) on 16 vCPUs (Intel Xeon), summing to 2.5 min.", "r²SCAN relaxation in a fixed cell, 4 runs (spin-polarised, cell with vacuum): from 3.9 min to 8.1 min (both of those: 52 atoms, 28 k-points, 5 steps) on 16 vCPUs (AMD EPYC), summing to 27 min.", "r²SCAN single point (52 atoms, 60 k-points, spin-polarised, cell with vacuum): 62 s on one H100 GPU.", "r²SCAN single point, 4 runs (spin-polarised): from 3.7 min (52 atoms, 60 k-points, cell with vacuum) to 9.5 min (78 atoms, 36 k-points, cell with vacuum) on 32 vCPUs, summing to 24 min.", "r²SCAN single point (52 atoms, 60 k-points, spin-polarised, cell with vacuum): 6.2 min on 16 vCPUs (AMD EPYC).", "r²SCAN single point (26 atoms, 504 k-points, spin-polarised): 11 s on one H100 GPU.", "Together these used 22 vCPU-hours and 73 s of an H100.", "These runs were for 4 cuts of its faces together."]}}